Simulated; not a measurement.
{"step": "C2H2* → CHC* + H*", "face": "Ru(0001)", "about": "Part of a network of reactions for the thermal atomic layer deposition of Ru on itself. The slab was cut from the crystal at rev-vdW-DF2's lattice (a = 2.711, c = 4.276 Å), and is 6.4 Å thick, with its lowest 50% of atoms held. In rev-vdW-DF2's tests of this slab with Cl, CO and an adatom, a finer k-mesh than the energies' moved an energy of adsorption by up to 0.01 eV (0.5%), a wider cell (where the site was the same) by 0.01 eV (0.6%), and more held layers by 0.07 eV (3.3%), where the percentages are of those energies' mean size.", "method": "Plane-wave PAW DFT in our DFT code. rev-vdW-DF2 made the structures and vibrations, from starts that learned potentials proposed, and r²SCAN+rVV10, optB88-vdW and RPBE are single points on those structures. optB88-vdW is close kin to rev-vdW-DF2, so their agreement shows little, and RPBE has no dispersion, so it binds large fragments too weakly. A star marks what is adsorbed. Each fragment is alone in its cell on a clean face, where a film that grows is crowded and rough. Energies are electronic, with no zero-point energy unless they say so. The slab is Ru64, with its lowest 32 atoms held, in a cell of 1.02 nm² by 22.5 Å, with a dipole correction. Its k-mesh is 2×2 shifted for structures and 3×3 shifted for energies, which are extrapolated from a Gaussian smearing of 0.2 eV. Each energy had a search for lower electronic states. rev-vdW-DF2's also tested for a magnet, and the other methods have spin only where it found one. Wavenumbers are with the slab held still, so by the reduced mass the stretch of a bond to one of its atoms is too low, by up to about half where that atom is much the lighter. Reactants and products are each at their lowest found, and apart, from runs that aren't among those timed here. Free molecules and solids were relaxed in rev-vdW-DF2 too, in cells and meshes of their own, and each method has one cutoff for them and the slab. Atoms count as bonded within 1.22 times the sum of their covalent radii plus 0.1 Å, and hollows of different stacking aren't told apart.", "search": "The learned potential PET-MAD began 18 scans and 40 guesses with the bonds half made, and refined the lowest, which it also tried at 24 other places. Another learned potential climbed from 32 copies of the lowest tops. DFT tried 2 of the lowest paths, and a lower one may exist. Moves between sites and conformers are taken to be faster than the step. One calculator jumped between all these structures, which is the likely cause of any warning on its trajectory's energy.", "known_errors": ["Against 15 barriers of small molecules on Ru, Rh, Ir and NiAl, derived from measurements (three are those of functionals that match molecular beams, one of them RPBE), the mean absolute error was 0.41 eV (46% of the mean size) in rev-vdW-DF2, 0.50 (55%) in r²SCAN+rVV10, 0.35 (39%) in optB88-vdW and 0.16 (18%) in RPBE. On average rev-vdW-DF2 put the 7 from the gas 0.56 eV (77%) too low, the 5 splittings on the surface 0.29 eV (31%) too low and the 3 recombinations 0.28 eV (22%) too high. In rev-vdW-DF2, 29 differences between them of over 0.2 eV (0.87 on average) were 58% off, and 86% had the right sign. So rev-vdW-DF2 missed our pass mark (0.2 eV and 25%, with differences under 50% off and 85% right in sign). RPBE met it. Trends between faces are barely tested. No measured case had a halogen, a precursor or a large ligand, or was on Mo or a silicide.", "A random 162 steps were searched again on PET-MAD alone, about three times as hard and from another seed. In rev-vdW-DF2 its top was over 0.1 eV lower (about 14% of a typical barrier) in 24, and that much higher in 11. Only 10 of the lower ones were converged saddles that lead to the products, and those were at most 0.5 eV lower.", "As a test of the program alone, VASP made r²SCAN+rVV10 single points on the same structures for 1099 steps of smaller fragments without spin. Its barriers differed from our DFT code's by a mean 0.004 eV (0.6% of their mean size), and by at most 0.03."], "outcome": "The top is a saddle that was converged on DFT's forces, with a negative curvature along its mode. DFT relaxations from its two sides gave the structures before and after it. Those could stop at 0.05 eV/Å, so either may be a shelf and no true minimum.", "top_above_the_reactants_eV": {"rev-vdW-DF2": 0.68, "r²SCAN+rVV10": 0.65, "optB88-vdW": 0.73, "RPBE": 0.74, "range": "0.09 eV, 13% of their mean size (0.08 eV without RPBE)"}, "top_above_the_free_molecule_eV": {"rev-vdW-DF2": -2.54, "r²SCAN+rVV10": -2.85, "optB88-vdW": -2.27, "RPBE": -1.69, "range": "1.16 eV, 50% of their mean size (0.58 eV without RPBE)", "signs": "agree"}, "reaction_energy_eV": {"rev-vdW-DF2": -0.07, "r²SCAN+rVV10": -0.15, "optB88-vdW": -0.02, "RPBE": -0.01, "range": "0.14 eV, of values near zero (0.13 eV without RPBE)", "signs": "too near zero to tell"}, "rates": {"about": "By transition-state theory, at kT/h over the highest in free energy of the top and the two sides, with no tunnelling, diffusion or count of equivalent paths. Where two fragments meet, a constant is per site, and is to be multiplied by both coverages. The adsorbate's atoms vibrate harmonically on a rigid slab, with imaginary modes and those under 50 cm⁻¹ raised to that, which understates the entropy of what is loosely bound.", "°C": [200, 300, 400], "forward": {"rev-vdW-DF2_zero_point_change_to_the_top_eV": -0.14, "rev-vdW-DF2_prefactor_over_the_top_at_300_°C_per_s": "1.2e+13", "log10_rate_constant_per_s": {"rev-vdW-DF2": [7.3, 8.3, 9.1], "r²SCAN+rVV10": [7.6, 8.6, 9.4], "optB88-vdW": [6.8, 7.9, 8.8], "RPBE": [6.6, 7.8, 8.7], "range": [1.0, 0.8, 0.7], "range_without_RPBE": [0.8, 0.7, 0.6]}}, "backward": {"rev-vdW-DF2_zero_point_change_to_the_top_eV": -0.03, "rev-vdW-DF2_prefactor_over_the_top_at_300_°C_per_s": "1.5e+13", "log10_rate_constant_per_s": {"rev-vdW-DF2": [5.4, 6.8, 7.8], "r²SCAN+rVV10": [4.9, 6.4, 7.5], "optB88-vdW": [5.4, 6.9, 7.8], "RPBE": [5.5, 6.9, 7.9], "range": [0.6, 0.5, 0.4], "range_without_RPBE": [0.5, 0.5, 0.3]}}, "from_the_gas": {"about": "Of an ideal gas that is trapped at every collision, and then either leaves or takes this step, on 15 sites a nm².", "collisions_per_site_and_s_at_10_Pa": [16000.0, 14000.0, 13000.0], "log10_chance_per_collision": {"rev-vdW-DF2": [0.0, 0.0, 0.0], "r²SCAN+rVV10": [0.0, 0.0, 0.0], "optB88-vdW": [0.0, 0.0, 0.0], "RPBE": [0.0, 0.0, 0.0], "range": [0.0, 0.0, 0.0], "range_without_RPBE": [0.0, 0.0, 0.0]}}}, "in_rev-vdW-DF2": {"apart": {"C2H2*": "C to 3 Ru (×2)", "CHC*": "C to 3 Ru (×2)", "H*": "H to 3 Ru"}, "along_the_path": {"before": {"eV_against_the_top_on_the_structures_mesh": -0.7, "parting_C1–H2_Å": 1.1, "bonded": "C to 3 Ru (×2)"}, "top": {"eV_against_the_top_on_the_structures_mesh": 0.0, "parting_C1–H2_Å": 1.59, "bonded": "C to 3 Ru (×2); H to 1 Ru"}, "after": {"eV_against_the_top_on_the_structures_mesh": -0.73, "parting_C1–H2_Å": 3.19, "bonded": "C to 3 Ru (×2); H to 3 Ru"}}, "at_the_top": {"bonds_to_the_slab_Å": {"C1–Ru(s)": [1.95, 2.05, 2.06], "H2–Ru(s)": [1.7], "C3–Ru(s)": [2.21, 2.22, 2.34]}, "own_bonds_Å": {"C1–C3": 1.39, "C3–H4": 1.09}, "bader_charge_e": -0.71, "bader_charges_e": {"C1": -0.47, "H2": -0.02, "C3": -0.33, "H4": 0.11}, "work_function_eV": {"clean": 5.3, "with_it": 4.98}, "d_band_centre_of_the_bonded_atoms_when_clean_eV": -1.46, "largest_move_of_a_slab_atom_Å": 0.14, "wavenumbers_cm-1": "917i 245 271 332 415 460 531 709 895 1270 1725 3065", "structure_Å": "C1 0.00 0.00 1.22; H2 -0.01 1.48 1.82; C3 -0.01 -1.33 1.64; H4 -0.01 -1.73 2.66; Ru(s) -1.46 -0.85 0.04; Ru(s) 1.45 -0.84 0.04; Ru(s) 0.00 1.62 0.13; Ru(s) 0.00 -3.06 0.07"}}, "notes": ["No barrier was sought between the gas and its adsorbed state."], "run_times": ["a search for a fragment's poses with the learned potential PET-MAD (68 atoms): 68 s on 16 vCPUs (AMD EPYC).", "a search for a step's saddles with the learned potential PET-MAD (68 atoms): 420 s on 16 vCPUs (AMD EPYC).", "rev-vdW-DF2 search for a saddle and its ends in our DFT code, with the learned potential PET-MAD choosing the steps (68 atoms): 425 s on 16 vCPUs (AMD EPYC).", "rev-vdW-DF2 relaxation of a slab in our DFT code (64 atoms): 29 s on 16 vCPUs (AMD EPYC).", "rev-vdW-DF2 single point on a slab in our DFT code, with a search for lower electronic states, 3 runs (64 to 68 atoms): 16 to 350 s each on 16 vCPUs (AMD EPYC).", "r²SCAN+rVV10 single point on a slab in our DFT code, with a search for lower electronic states, 2 runs (64 to 68 atoms): 120 to 130 s each on 16 vCPUs (AMD EPYC).", "optB88-vdW single point on a slab in our DFT code, with a search for lower electronic states, 2 runs (64 to 68 atoms): 32 to 48 s each on 16 vCPUs (AMD EPYC).", "RPBE single point on a slab in our DFT code, with a search for lower electronic states, 2 runs (64 to 68 atoms): 24 to 37 s each on 16 vCPUs (AMD EPYC).", "searches for saddles and their ends with a learned potential, and not DFT (68 atoms): 16 s on one shared H100.", "rev-vdW-DF2 force constants of an adsorbate by finite differences in our DFT code (68 atoms): 240 s on 16 vCPUs (AMD EPYC)."]}